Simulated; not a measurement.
{"series": "Core levels after adsorption of H2S and the thiols, RSH, on bare cubic TaN(100), distorted", "what_changes": "the group R", "about": "These values are gathered from the members' own records, and the series may have further members that aren't given here. A pair of members is compared in the methods that have both. The methods disagree on it if two put it in opposite orders, each by more than any stated margin, and it's otherwise too close to tell if one is within that margin. Signs are counted likewise. A percentage is null where the mean size is within the margin. Agreement between methods doesn't show that they're right.", "quantities": [{"quantity": "S 2p3/2 binding energy from the Fermi level, in eV", "methods_and_checks": ["Plane-wave PAW DFT in VASP 6.6.1, as the difference of total energies with and without a core hole, corrected on a surface for the hole's periodic images. Each functional takes the same structure, which r²SCAN+rVV10 in our DFT code relaxed, mostly from a learned potential's proposal. Each element's binding energies are tied to one measured line, so the functionals' agreement on their size shows little, and it's their changes between members that test them. The runs have a frozen core, and on our test molecules r²SCAN's 2p shifts of Al, Si, P and S were on average 6 to 7% larger than all-electron PySCF's, by up to 0.6 eV, and some metals' were off by as large a share or more. A small shift whose initial- and final-state parts nearly cancel can be off by a larger one. A member with unlike atoms of an element gives the sort that its note names. Unless the quantity names an element, that atom can be of another element from one member to the next, as the one that binds comes first. Outside metals each face has its own zero, its vacuum level, so a change of binding energy between faces includes that of their potentials, and spectra wouldn't show it as it stands. Members can differ in their site and coverage, and their own records have the known errors."], "members": [{"member": "H2S", "note": "2p3/2 of S in H2S, bonded to 2 H, and to Ta of the surface; its own record has a doubt; its sort is unchecked against measurements. Here the slab is probably too thin or too distorted, so Ta's lines may be off by 0.8 eV, which can be most of a shift, and others are less sure.", "r²SCAN": 164.49, "RPBE": 164.39, "PBEsol": 164.41}, {"member": "MeSH", "note": "2p3/2 of S in MeSH, bonded to H and C, and to Ta of the surface; its own record has a doubt; its sort is unchecked against measurements. Here the slab is probably too thin or too distorted, so Ta's lines may be off by 0.8 eV, which can be most of a shift, and others are less sure.", "r²SCAN": 164.41, "RPBE": 164.32, "PBEsol": 164.33}, {"member": "EtSH", "note": "2p3/2 of S in EtSH, bonded to H and C, and to Ta of the surface; its own record has a doubt; its sort is unchecked against measurements. Here the slab is probably too thin or too distorted, so Ta's lines may be off by 0.8 eV, which can be most of a shift, and others are less sure.", "r²SCAN": 164.25, "RPBE": 164.19, "PBEsol": 164.18}, {"member": "BuSH", "note": "2p3/2 of S in BuSH, bonded to H and C, and to Ta of the surface; its own record has a doubt; its sort is unchecked against measurements. Here the slab is probably too thin or too distorted, so Ta's lines may be off by 0.8 eV, which can be most of a shift, and others are less sure.", "r²SCAN": 164.49, "RPBE": 164.4, "PBEsol": 164.39}], "agreement": {"margin": 0.1, "all methods": {"on_each_member's_sign": {"agree": 4, "disagree": 0}, "on_each_pair's_order": {"agree": 3, "disagree": 0, "too_close_to_tell": 3}}, "RPBE against r²SCAN": {"on_each_member's_sign": {"agree": 4, "disagree": 0}, "on_each_pair's_order": {"agree": 3, "disagree": 0, "too_close_to_tell": 3}, "mean_difference": -0.085, "mean_absolute_difference_as_percent_of_the_mean_size": 0.1, "mean_absolute_difference_in_changes_between_members_as_percent_of_their_mean_size": 15.0}, "PBEsol against r²SCAN": {"on_each_member's_sign": {"agree": 4, "disagree": 0}, "on_each_pair's_order": {"agree": 3, "disagree": 0, "too_close_to_tell": 3}, "mean_difference": -0.0825, "mean_absolute_difference_as_percent_of_the_mean_size": 0.1, "mean_absolute_difference_in_changes_between_members_as_percent_of_their_mean_size": 11.3}}}, {"quantity": "shift of the named atom's line from the free molecule's, in eV", "methods_and_checks": ["Plane-wave PAW DFT in VASP 6.6.1, as the difference of total energies with and without a core hole, corrected on a surface for the hole's periodic images. Each functional takes the same structure, which r²SCAN+rVV10 in our DFT code relaxed, mostly from a learned potential's proposal. Each element's binding energies are tied to one measured line, so the functionals' agreement on their size shows little, and it's their changes between members that test them. The runs have a frozen core, and on our test molecules r²SCAN's 2p shifts of Al, Si, P and S were on average 6 to 7% larger than all-electron PySCF's, by up to 0.6 eV, and some metals' were off by as large a share or more. A small shift whose initial- and final-state parts nearly cancel can be off by a larger one. A member with unlike atoms of an element gives the sort that its note names. Unless the quantity names an element, that atom can be of another element from one member to the next, as the one that binds comes first. Outside metals each face has its own zero, its vacuum level, so a change of binding energy between faces includes that of their potentials, and spectra wouldn't show it as it stands. Members can differ in their site and coverage, and their own records have the known errors."], "members": [{"member": "H2S", "note": "2p3/2 of S in H2S, bonded to 2 H, and to Ta of the surface; counted from free H2S's S bonded to 2 H; its own record has a doubt; its sort is unchecked against measurements. Here the slab is probably too thin or too distorted, so Ta's lines may be off by 0.8 eV, which can be most of a shift, and others are less sure.", "r²SCAN": -2.43, "RPBE": -2.63, "PBEsol": -2.31}, {"member": "MeSH", "note": "2p3/2 of S in MeSH, bonded to H and C, and to Ta of the surface; counted from free MeSH's S bonded to H and C; its own record has a doubt; its sort is unchecked against measurements. Here the slab is probably too thin or too distorted, so Ta's lines may be off by 0.8 eV, which can be most of a shift, and others are less sure.", "r²SCAN": -1.77, "RPBE": -1.95, "PBEsol": -1.68}, {"member": "EtSH", "note": "2p3/2 of S in EtSH, bonded to H and C, and to Ta of the surface; counted from free EtSH's S bonded to H and C; its own record has a doubt; its sort is unchecked against measurements. Here the slab is probably too thin or too distorted, so Ta's lines may be off by 0.8 eV, which can be most of a shift, and others are less sure.", "r²SCAN": -1.64, "RPBE": -1.79, "PBEsol": -1.54}, {"member": "BuSH", "note": "2p3/2 of S in BuSH, bonded to H and C, and to Ta of the surface; counted from free BuSH's S bonded to H and C; its own record has a doubt; its sort is unchecked against measurements. Here the slab is probably too thin or too distorted, so Ta's lines may be off by 0.8 eV, which can be most of a shift, and others are less sure.", "r²SCAN": -1.27, "RPBE": -1.44, "PBEsol": -1.21}], "agreement": {"margin": 0.1, "all methods": {"on_each_member's_sign": {"agree": 4, "disagree": 0}, "on_each_pair's_order": {"agree": 6, "disagree": 0}}, "RPBE against r²SCAN": {"on_each_member's_sign": {"agree": 4, "disagree": 0}, "on_each_pair's_order": {"agree": 6, "disagree": 0}, "mean_difference": -0.175, "mean_absolute_difference_as_percent_of_the_mean_size": 9.8, "mean_absolute_difference_in_changes_between_members_as_percent_of_their_mean_size": 4.4}, "PBEsol against r²SCAN": {"on_each_member's_sign": {"agree": 4, "disagree": 0}, "on_each_pair's_order": {"agree": 6, "disagree": 0}, "mean_difference": 0.0925, "mean_absolute_difference_as_percent_of_the_mean_size": 5.2, "mean_absolute_difference_in_changes_between_members_as_percent_of_their_mean_size": 5.3}}}, {"quantity": "shift from the substrate's own line, of a surface atom that the species has changed, in eV", "methods_and_checks": ["Plane-wave PAW DFT in VASP 6.6.1, as the difference of total energies with and without a core hole, corrected on a surface for the hole's periodic images. Each functional takes the same structure, which r²SCAN+rVV10 in our DFT code relaxed, mostly from a learned potential's proposal. Each element's binding energies are tied to one measured line, so the functionals' agreement on their size shows little, and it's their changes between members that test them. The runs have a frozen core, and on our test molecules r²SCAN's 2p shifts of Al, Si, P and S were on average 6 to 7% larger than all-electron PySCF's, by up to 0.6 eV, and some metals' were off by as large a share or more. A small shift whose initial- and final-state parts nearly cancel can be off by a larger one. A member with unlike atoms of an element gives the sort that its note names. Unless the quantity names an element, that atom can be of another element from one member to the next, as the one that binds comes first. Outside metals each face has its own zero, its vacuum level, so a change of binding energy between faces includes that of their potentials, and spectra wouldn't show it as it stands. Members can differ in their site and coverage, and their own records have the known errors."], "members": [{"member": "H2S", "note": "4f7/2 of surface Ta bonded to 5 N, and to S of the species; its own record has a doubt; its sort is unchecked against measurements. Here the slab is probably too thin or too distorted, so Ta's lines may be off by 0.8 eV, which can be most of a shift, and others are less sure.", "r²SCAN": -0.14, "RPBE": -0.16, "PBEsol": -0.16}, {"member": "MeSH", "note": "4f7/2 of surface Ta bonded to 5 N, and to S of the species; its own record has a doubt; its sort is unchecked against measurements. Here the slab is probably too thin or too distorted, so Ta's lines may be off by 0.8 eV, which can be most of a shift, and others are less sure.", "r²SCAN": -0.14, "RPBE": -0.17, "PBEsol": -0.17}, {"member": "EtSH", "note": "4f7/2 of surface Ta bonded to 5 N, and to S of the species; its own record has a doubt; its sort is unchecked against measurements. Here the slab is probably too thin or too distorted, so Ta's lines may be off by 0.8 eV, which can be most of a shift, and others are less sure.", "r²SCAN": -0.13, "RPBE": -0.16, "PBEsol": -0.17}, {"member": "BuSH", "note": "4f7/2 of surface Ta bonded to 5 N, and to S of the species; its own record has a doubt; its sort is unchecked against measurements. Here the slab is probably too thin or too distorted, so Ta's lines may be off by 0.8 eV, which can be most of a shift, and others are less sure.", "r²SCAN": -0.19, "RPBE": -0.22, "PBEsol": -0.22}], "agreement": {"margin": 0.1, "all methods": {"on_each_member's_sign": {"agree": 4, "disagree": 0}, "on_each_pair's_order": {"agree": 0, "disagree": 0, "too_close_to_tell": 6}}, "RPBE against r²SCAN": {"on_each_member's_sign": {"agree": 4, "disagree": 0}, "on_each_pair's_order": {"agree": 0, "disagree": 0, "too_close_to_tell": 6}, "mean_difference": -0.0275, "mean_absolute_difference_as_percent_of_the_mean_size": 18.3, "mean_absolute_difference_in_changes_between_members_as_percent_of_their_mean_size": null}, "PBEsol against r²SCAN": {"on_each_member's_sign": {"agree": 4, "disagree": 0}, "on_each_pair's_order": {"agree": 0, "disagree": 0, "too_close_to_tell": 6}, "mean_difference": -0.03, "mean_absolute_difference_as_percent_of_the_mean_size": 20.0, "mean_absolute_difference_in_changes_between_members_as_percent_of_their_mean_size": null}}}, {"quantity": "C 1s binding energy from the Fermi level, in eV", "methods_and_checks": ["Plane-wave PAW DFT in VASP 6.6.1, as the difference of total energies with and without a core hole, corrected on a surface for the hole's periodic images. Each functional takes the same structure, which r²SCAN+rVV10 in our DFT code relaxed, mostly from a learned potential's proposal. Each element's binding energies are tied to one measured line, so the functionals' agreement on their size shows little, and it's their changes between members that test them. The runs have a frozen core, and on our test molecules r²SCAN's 2p shifts of Al, Si, P and S were on average 6 to 7% larger than all-electron PySCF's, by up to 0.6 eV, and some metals' were off by as large a share or more. A small shift whose initial- and final-state parts nearly cancel can be off by a larger one. A member with unlike atoms of an element gives the sort that its note names. Unless the quantity names an element, that atom can be of another element from one member to the next, as the one that binds comes first. Outside metals each face has its own zero, its vacuum level, so a change of binding energy between faces includes that of their potentials, and spectra wouldn't show it as it stands. Members can differ in their site and coverage, and their own records have the known errors."], "members": [{"member": "MeSH", "note": "1s of C in MeSH, bonded to 3 H and S; its own record has a doubt; its sort is unchecked against measurements. Here the slab is probably too thin or too distorted, so Ta's lines may be off by 0.8 eV, which can be most of a shift, and others are less sure.", "r²SCAN": 286.21, "RPBE": 286.07, "PBEsol": 286.03}, {"member": "EtSH", "note": "1s of C in EtSH, bonded to 2 H, C and S; its own record has a doubt; its sort is unchecked against measurements. Here the slab is probably too thin or too distorted, so Ta's lines may be off by 0.8 eV, which can be most of a shift, and others are less sure.", "r²SCAN": 286.31, "RPBE": 286.19, "PBEsol": 286.17}, {"member": "BuSH", "note": "1s of C in BuSH, bonded to 2 H, C and S; its own record has a doubt; its sort is unchecked against measurements. Here the slab is probably too thin or too distorted, so Ta's lines may be off by 0.8 eV, which can be most of a shift, and others are less sure.", "r²SCAN": 286.26, "RPBE": 286.13, "PBEsol": 286.1}], "agreement": {"margin": 0.1, "all methods": {"on_each_member's_sign": {"agree": 3, "disagree": 0}, "on_each_pair's_order": {"agree": 0, "disagree": 0, "too_close_to_tell": 3}}, "RPBE against r²SCAN": {"on_each_member's_sign": {"agree": 3, "disagree": 0}, "on_each_pair's_order": {"agree": 0, "disagree": 0, "too_close_to_tell": 3}, "mean_difference": -0.13, "mean_absolute_difference_as_percent_of_the_mean_size": 0.0, "mean_absolute_difference_in_changes_between_members_as_percent_of_their_mean_size": null}, "PBEsol against r²SCAN": {"on_each_member's_sign": {"agree": 3, "disagree": 0}, "on_each_pair's_order": {"agree": 0, "disagree": 0, "too_close_to_tell": 3}, "mean_difference": -0.16, "mean_absolute_difference_as_percent_of_the_mean_size": 0.1, "mean_absolute_difference_in_changes_between_members_as_percent_of_their_mean_size": null}}}]}